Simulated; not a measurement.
{"formula": "CaGe4O9", "space_group": "C2", "property": "point defect", "of": {"defect": "Li on Ca's site"}, "method": {"name": "HSE06 supercell at one k-point, with the atoms held where r²SCAN left them after a search in PBEsol, and corrected for its size", "program": "VASP 6.6.1, with our DFT code for the band gap and the permittivities, and pydefect 0.10.1 for the correction", "known_error": "Only two deep acceptors' levels were checked, which were 0.06 and 0.13 eV deeper than measured; it binds localised holes less deeply than our study in r²SCAN, by up to 2 eV in the widest gaps."}, "notes": ["Charges from +3 to −1 were calculated, in a supercell of 70 atoms whose images lie 10.1 Å apart. There, at one mean-value k-point, away from Γ, VASP relaxed 18 defect structures with PBEsol, and then, with r²SCAN, the best at each charge that the defect held. A relaxation stops, often at its first step in the second functional, once it is predicted to gain under 4 meV more in the first or 8 meV in the second, and that gain is counted. One that runs out of steps may have up to 50 meV left. The size correction (after Kumagai and Oba) uses a static permittivity of 11.2 to 12.0 by axis.", "Only the nearest neighbours are listed, so longer bonds may be left out.", "The remaining notes are on the crystal's structure and ground state.", "The gap in r²SCAN is typically 20 to 30% too narrow, by our tests."], "caution": "Some of these results are doubtful; see the notes after them.", "values": {"host_band_gap_eV": 5.17, "stable_charges": null, "transition_levels": [{"charges": "+2/0", "above_valence_band_eV": null, "below_conduction_band_eV": null}, {"charges": "0/-1", "above_valence_band_eV": 1.03, "below_conduction_band_eV": 4.14}]}, "structure": {"cell": {"a": 7.208, "b": 11.119, "c": 4.715, "beta": 116.13}, "sites": [["Ca", "2a", 0, 0, 0], ["Ge", "2a", 0, 0.6865, 0], ["Ge", "2b", 0, 0.5105, 0.5], ["Ge", "4c", 0.2249, 0.286, 0.3173], ["O", "2a", 0, 0.2295, 0], ["O", "4c", 0.1051, 0.8168, 0.8467], ["O", "4c", 0.1441, 0.5718, 0.8755], ["O", "4c", 0.2017, 0.4211, 0.4918], ["O", "4c", 0.2218, 0.6731, 0.4023]], "relaxed_in": "r²SCAN", "starting_structure": "a calculated one from the Open Quantum Materials Database"}, "ground_state": {"method": "r²SCAN", "program": "our DFT code", "energy_above_hull_meV_per_atom": 27, "magnetic_order": "none"}, "notes_on_the_results": {"notes": ["VASP then ran HSE06 on four of the defect's structures and on the perfect cell, with the atoms held. Those are the states that were stable in r²SCAN or might become so, and the hybrid hasn't tested any other charge. The valence-band top is the perfect cell's highest level, moved by r²SCAN's step from its k-point to the true top, and the gap of 5.2 eV is HSE06's by our DFT code.", "The study in r²SCAN has these doubts. The closed shell at a charge of +1 came out unstable beside a stable open one, from whose structure it wasn't started. So a lower form or spin of it may have been missed, and its energy and levels aren't settled. By this method a hole also traps itself in the perfect crystal, by 1.00 eV, so no more than the rest of its depth binds it to the defect. The hybrid ran only on its structures, so a level beside a charge of +1 isn't settled here either.", "As the Fermi level rises through the gap, the defect's charge seems to go from +2 to 0, then −1. (+2/0) isn't settled, and came out 0.59 eV above the valence-band top and 4.58 eV below the conduction-band bottom. It takes more than one electron at once (negative U), and there the charge +1 lies 0.51 eV higher. (0/−1) lies 1.03 eV above the valence-band top and 4.14 eV below the conduction-band bottom.", "Counting from the valence-band top, the study from r²SCAN's energies, in the same gap, has (+2/0) unsettled at 0.24 eV; (0/−1) at 1.60 eV. That study's energy at a charge of 0 isn't plain r²SCAN's, whose self-interaction tends to spread a carrier. The trapped hole's energy is taken from its orbital, as calculated in the same structure without that carrier. Not all of that study's levels are settled.", "At a charge of −1, it has 5 O at 1.98 to 2.66 Å, where Ca had 7 O at 2.39 to 2.57 Å (of which 2 O are now 2.92 to 3.11 Å away), and lies 0.6 Å off the site. At a charge of 0, with one unpaired electron and 74% of the atoms' spin on one O, it has 4 O at 1.92 to 2.46 Å, where Ca had 7 O at 2.39 to 2.57 Å (of which 3 O are now 2.87 to 3.15 Å away), and lies 0.7 Å off the site. At a charge of +2, with one unpaired electron and 89% of the atoms' spin on two O, it has 3 O at 1.93 to 2.13 Å, where Ca had 7 O at 2.39 to 2.57 Å (of which 4 O are now 2.80 to 3.31 Å away), and lies 1.3 Å off the site, and one O atom has moved 1.4 Å off its site, and two O have formed a bond of 1.33 Å.", "At a charge of +2, HSE06 leaves a force of 1.5 eV/Å, net of any in the perfect cell, on an atom, so that state might gain up to some tenths of an eV by relaxing. With self-interaction taken out, the study in r²SCAN traps a hole 1.60 eV from the valence-band top, at a charge of 0. Methods can differ by half an eV or more on such a carrier, even on one structure.", "HSE06 often makes so wide a gap too narrow, by a few tenths of an eV or, in the widest, by over 2 eV, so levels may lie further from one edge or both than is given, and one just inside the true gap may be missed."]}, "run_times": {"this_property": ["Our DFT code, r²SCAN single point (14 atoms, 60 k-points): 13 s on 4 vCPUs (AMD EPYC).", "Our DFT code, HSE06 single point with band energies (14 atoms, 36 k-points, bands at 3 k-points): 48 s on 16 vCPUs (AMD EPYC).", "Our DFT code, r²SCAN single point with band energies (14 atoms, 105 k-points, bands at 4 k-points): 20 s on 4 vCPUs (AMD EPYC).", "Our DFT code, r²SCAN DFPT Γ-point phonons, permittivity and Born charges with their ground state (14 atoms, 60 k-points, further k-points of its own for the field's response): 36 s on 16 vCPUs (AMD EPYC).", "pydefect, finite-size charge corrections, 33 runs: 2 to 3 s each on 4 vCPUs (AMD EPYC), summing to 76 s.", "Its runs, timed or not, include those on the perfect crystal, and the semilocal search for the defect's structures."]}}